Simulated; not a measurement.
{"formula": "Th2CCl3", "space_group": "C2/m", "property": "relaxed structure and formation energy", "method": {"name": "r²SCAN+rVV10", "program": "our DFT code"}, "notes": ["A learned potential took the relaxation's first steps, and DFT finished it. No distortion of lower symmetry was looked for, except any that an order of spins or orbitals brings, so the crystal may be unstable against one.", "The values with spin–orbit coupling rest on a further run, with no atom moved. All the others leave it out. In our tests on ThN and ThTe, the coupling raised the formation energy by 0.01 eV per atom in our DFT code, but by 0.06 and 0.03 in VASP.", "The hull is built from a list of measured and predicted phases of these elements, in the same method. Most of those were relaxed by a learned potential and then loosely by DFT, which in a few left the potential's cell as it was.", "In our tests the cohesive energies of Th to Cm missed by up to 1 eV per atom.", "A label such as Th1 counts that element's sites, in the structure's order.", "The formation energy is relative to fcc Th, graphite and Cl₂ molecules.", "Our list of phases has no other structure of this formula, so none was compared.", "Thorium has no stable isotope, so this crystal is radioactive."], "caution": "Some of these results are doubtful; see the notes after them.", "values": {"formation_energy_eV_per_atom": -1.883, "energy_above_hull_meV_per_atom": 14, "cohesive_energy_eV_per_atom": 5.94, "band_gap_eV": 0.47, "gap_is_direct": false, "least_direct_gap_eV": 0.65, "density_g_per_cm3": 6.31, "volume_Å3_per_atom": 25.56, "magnetic_order": "none", "formation_energy_with_spin_orbit_eV_per_atom": -1.873, "band_gap_with_spin_orbit_eV": 0.45, "least_direct_gap_with_spin_orbit_eV": 0.64, "dimensions_of_bonding": 3, "is_polar": false, "nearest_neighbours_Å": {"Th–C": 2.36, "Th–Cl": 2.86}, "neighbours": {"Th1": "2 C at 2.36 Å (87° apart) and 5 Cl (4 at 2.97 and 1 at 3.24 Å)", "Th2": "2 C at 2.37 Å (121° apart) and 5 Cl at 2.86 to 3.06 Å", "C": "4 Th (2 at 2.36 and 2 at 2.37 Å)", "Cl1": "3 Th (1 at 2.93 and 2 at 3.06 Å)", "Cl2": "4 Th (1 at 2.92, 2 at 2.97 and 1 at 3.24 Å)", "Cl3": "3 Th (1 at 2.86 and 2 at 2.97 Å)"}, "shortest_distances_of_other_pairs_Å": {"Th–Th": 3.41}, "lowest_mixture_of_other_formulas": [{"formula": "Th2CCl2", "space_group": "R-3m", "share_of_atoms": 0.556, "formation_energy_eV_per_atom": -1.674, "structure_is_from": "Alexandria"}, {"formula": "ThCl4", "space_group": "I4_1/a", "share_of_atoms": 0.278, "formation_energy_eV_per_atom": -2.589, "structure_is_from": "the Materials Project"}, {"formula": "ThCCl", "space_group": "C2/m", "share_of_atoms": 0.167, "formation_energy_eV_per_atom": -1.486, "structure_is_from": "OQMD"}], "energy_above_that_mixture_meV_per_atom": 14}, "structure": {"cell": {"a": 15.876, "b": 4.129, "c": 10.524, "beta": 117.23}, "sites": [["Th", "4i", 0.088, 0, 0.4497], ["Th", "4i", 0.3686, 0, 0.2108], ["C", "4i", 0.079, 0, 0.6678], ["Cl", "4i", 0.1642, 0, 0.0216], ["Cl", "4i", 0.2691, 0, 0.3857], ["Cl", "4i", 0.4463, 0, 0.7714]], "relaxed_in": "r²SCAN+rVV10", "before_relaxation": {"source": "a calculated one from the Alexandria database", "space_group": "C2/m", "cell": {"a": 16.476, "b": 4.159, "c": 10.857, "beta": 119.1}, "sites": [["Th", "4i", 0.085, 0, 0.4527], ["Th", "4i", 0.3676, 0, 0.215], ["C", "4i", 0.0792, 0, 0.6656], ["Cl", "4i", 0.1675, 0, 0.0155], ["Cl", "4i", 0.2736, 0, 0.3864], ["Cl", "4i", 0.4523, 0, 0.7634]]}}, "notes_on_the_results": {"notes": ["With a gap as narrow as this crystal's, r²SCAN+rVV10 can put the wrong valley lowest, as it does in Ge.", "Through its 2 C and 5 Cl, Th1 shares edges with 9 Th, and a corner with 1 Th. Through its 2 C and 5 Cl, Th2 shares edges with 8 Th, and a corner with 1 Th.", "No moments survive from a start with parallel spins.", "The band gap is indirect, from the zone-boundary point k = (0.5, 0.5, 0) to a point near k = (1, 0.2, −0.5). The least direct gap lies at a point near k = (0, 0.51, 0). Here k is in the reciprocal axes of the conventional cell.", "In r²SCAN+rVV10, a gap as narrow as this crystal's is often half the real one, or less."], "on_the_method": {"known_error": "On compounds with a large volume per atom in our tests, it missed measured formation enthalpies by 0.06 eV per atom and volumes by 1.7% on average. Its competing phases and elements may have used any of our builds. Put on one zero, their energies agreed within 0.13 meV per atom in nine of ten, but about one magnetic run in fifty ended in another state."}}, "run_times": {"relaxation_and_ground_state": ["The learned potential PET-MAD, first guess at the structure, which DFT may not use (12 atoms): 11 s on 4 vCPUs (AMD EPYC).", "Our DFT code, r²SCAN+rVV10 single point, 2 runs (12 atoms): 7 s (48 k-points) and 27 s (36 k-points, spin-polarised) on 4 vCPUs.", "Our DFT code, r²SCAN+rVV10 single point, 2 runs (12 atoms): 5 s (144 k-points) and 8 s (160 k-points) on 16 vCPUs.", "Our DFT code, r²SCAN+rVV10 relaxation (12 atoms, 144 k-points, 9 steps): 29 s on 16 vCPUs (Intel Xeon).", "Our DFT code, r²SCAN+rVV10 single point with band energies, 3 runs (12 atoms, 81 k-points): from 9 s (bands at 15 k-points) to 15 s (bands at 32 k-points) on 16 vCPUs (Intel Xeon), summing to 39 s.", "Our DFT code, r²SCAN+rVV10+SOC single point with band energies (12 atoms, 48 k-points, bands at 13 k-points): 36 s on 16 vCPUs (Intel Xeon).", "Together these used 34 vCPU-minutes."]}}